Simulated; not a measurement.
{"material": "amorphous Ta₇₈Ti₁₇Si₅ oxide", "family": "optical oxide films and glasses", "design": {"base": "Ta", "second": "Si", "second_percent": 5, "third": "Ti", "third_percent": 17, "fourth": null, "fourth_percent": 0}, "nominal_atomic_percent": {"O": 70.5, "Si": 1.47, "Ta": 23.01, "Ti": 5.01}, "method": "One cell of this glass, which learned potentials quenched from the melt and DFT then relaxed. One cell's values scatter about the glass's. Springs kept the hot anions from pairing. So fast a quench leaves more disorder than a real glass has, and the composition may really crystallise or unmix. VASP then calculated the cells in r²SCAN+rVV10 at one k-point, without spin. A cell counts as relaxed if no force is over 0.15 eV/Å. A learned potential proposes how the ions follow a strain or a field, and directions in which it slides are pinned. That can leave one cell's modulus a fifth too high. The moduli are Voigt's averages, an upper bound. Neighbours are counted within 1.32 times the cation's usual distance to its three nearest anions, and their means are over the cations. The mean bond length averages each kind of bond's median. The formation energy is from the elements' crystals and molecules, whose runs had their own cutoff and k-meshes, with no correction. The electrons' responses are plain r²SCAN's. The spectrum is of independent electrons on a finer mesh, with the empty bands raised by HSE06's shift. Tauc's line is fitted where α is 30,000 to 200,000 per cm, and no gap is given where it ends well below the cells' lowest transitions. The index is at 633 nm, from ε∞ in a finite field, with that spectrum's dispersion.", "check_against_measurements": {"summary": "Against measurements on dense films and bulk glasses of oxides and oxynitrides, this method's mean error, and its root-mean-square error in a change, were: density 1% low and 5% (45 cases); Young's modulus 18% low and 21% (29 cases); index 1% high and 3% (34 cases); dielectric constant κ 3% low and 37% (76 cases); Tauc gap 13% low and 23% (31 cases, and 1 with no value). Over amorphous materials of all sorts, they were 1% high and 2% for 50 bond lengths, and 1% high and 13% for 53 coordination numbers. No formation energy or thermal conductivity was compared.", "properties": {"density": {"bar": "met", "least_change_taken_as_resolved": "12%"}, "Young's modulus": {"bar": "missed, with an error in a change of 21% (23% among films), against a bar of 11% and 64% for predicting no change", "least_change_taken_as_resolved": "26%"}, "refractive index": {"bar": "missed, with an error in a change of 4.1% among films, against a bar of 3.5% and 19% for predicting no change", "least_change_taken_as_resolved": "7%"}, "dielectric constant κ": {"bar": "missed, with an error in a change of 37% (45% among films), against a bar of 15% and 90% for predicting no change", "least_change_taken_as_resolved": "57%"}, "Tauc gap": {"bar": "missed, with an error in a change of 23%, against a bar of 9% and 39% for predicting no change", "least_change_taken_as_resolved": "26%"}, "mean bond length": {"bar": "missed, with an error in a change of 2.7% among films, against a bar of 2% and 22% for predicting no change", "least_change_taken_as_resolved": "4%"}, "mean coordination number": {"bar": "missed, with an error in a change of 13% (15% among films), against a bar of 10% and 69% for predicting no change", "least_change_taken_as_resolved": "17%"}}}, "atoms_in_the_cell": {"O": 69, "Si": 2, "Ta": 22, "Ti": 5}, "density_g_per_cm3": 6.838, "youngs_modulus_gpa": 94.312, "mean_coordination": 5.448, "mean_bond_length_angstrom": 1.932, "formation_energy_ev_per_atom": -3.055, "static_dielectric_constant": 20.861, "refractive_index": 2.144, "tauc_gap_ev": 4.241, "bulk_modulus_gpa": 90.758, "shear_modulus_gpa": 35.541, "electronic_dielectric_constant": 4.397, "hse06_gap_between_levels_at_gamma_ev": 4.296, "failures": [], "structure_from_the_learned_potential": {"cubic_cell_side_angstrom": 10.97, "positions_angstrom": {"O": [[3.606, 5.957, 7.699], [0.943, 0.455, 1.727], [4.932, 4.89, 5.482], [8.06, 8.327, 5.761], [7.508, 5.885, 6.846], [8.301, 0.48, 2.114], [10.011, 5.192, 7.458], [1.131, 5.401, 2.922], [0.862, 1.55, 9.876], [9.252, 2.919, 2.763], [2.549, 7.714, 6.115], [10.836, 7.59, 4.558], [7.966, 10.364, 10.59], [8.705, 5.596, 1.723], [7.79, 0.482, 7.356], [7.3, 3.24, 1.01], [1.617, 9.399, 7.937], [5.349, 7.557, 6.235], [5.793, 3.786, 8.272], [5.667, 2.028, 6.216], [2.664, 3.252, 1.301], [0.481, 5.916, 0.098], [9.989, 9.854, 8.996], [2.812, 4.995, 10.274], [6.308, 6.529, 2.416], [5.268, 10.089, 10.163], [4.778, 3.255, 10.594], [1.174, 9.916, 10.606], [4.413, 10.565, 5.923], [3.411, 6.03, 1.572], [7.499, 7.694, 0.396], [1.801, 5.608, 5.326], [5.036, 3.779, 2.872], [9.378, 7.148, 9.174], [10.743, 1.121, 7.667], [1.046, 6.745, 8.646], [1.486, 8.068, 2.158], [8.472, 10.746, 4.613], [0.608, 3.949, 9.053], [8.419, 7.936, 3.016], [8.272, 3.086, 7.461], [9.439, 1.949, 5.293], [4.674, 9.056, 3.262], [0.264, 3.489, 0.988], [6.746, 1.598, 9.716], [3.935, 8.257, 8.989], [2.208, 0.647, 5.342], [4.817, 1.113, 8.289], [2.052, 9.17, 4.248], [9.187, 4.608, 10.237], [10.389, 9.765, 2.997], [2.302, 0.892, 7.907], [6.511, 1.787, 3.704], [3.595, 6.83, 4.006], [9.306, 2.034, 0.062], [4.708, 8.183, 0.773], [3.113, 0.999, 10.949], [10.265, 9.802, 6.005], [9.923, 4.761, 4.829], [1.369, 2.7, 3.651], [0.94, 3.248, 6.228], [10.023, 8.636, 0.532], [7.027, 8.346, 8.792], [5.744, 1.176, 1.014], [3.341, 0.779, 3.146], [7.35, 3.907, 4.954], [5.321, 6.16, 9.781], [3.091, 3.313, 8.072], [3.661, 2.559, 5.078]], "Si": [[2.532, 1.757, 4.205], [7.823, 6.962, 1.866]], "Ta": [[4.811, 0.857, 10.208], [10.53, 5.588, 9.294], [8.812, 8.688, 10.055], [9.404, 0.441, 6.443], [8.332, 1.536, 3.683], [5.577, 3.324, 4.645], [1.486, 1.868, 0.676], [4.219, 4.621, 9.092], [6.661, 2.145, 7.868], [1.853, 5.033, 1.038], [8.676, 4.533, 6.314], [9.253, 3.86, 1.025], [0.491, 9.452, 1.478], [4.588, 7.246, 2.4], [3.553, 10.173, 4.257], [2.43, 7.689, 7.96], [0.737, 4.328, 4.552], [0.732, 10.676, 8.945], [9.399, 8.922, 4.415], [1.298, 2.648, 7.951], [7.793, 1.058, 0.386], [5.467, 8.025, 10.03]], "Ti": [[4.016, 6.378, 5.839], [7.007, 7.609, 6.954], [1.574, 7.302, 4.144], [3.767, 1.148, 6.649], [5.515, 3.024, 1.256]]}}, "structure_relaxed_by_dft": {"cubic_cell_side_angstrom": 10.932, "positions_angstrom": {"O": [[3.617, 5.907, 7.646], [0.939, 0.413, 1.724], [5.078, 4.889, 5.45], [8.019, 8.364, 5.736], [7.5, 5.815, 6.658], [8.226, 0.63, 2.208], [9.984, 5.125, 7.412], [1.147, 5.392, 2.923], [0.841, 1.551, 9.859], [9.236, 2.965, 2.774], [2.616, 7.711, 6.063], [10.761, 7.579, 4.527], [7.971, 10.316, 10.646], [8.696, 5.624, 1.699], [7.749, 0.47, 7.339], [7.25, 3.271, 1.029], [1.624, 9.35, 7.877], [5.372, 7.534, 6.238], [5.784, 3.78, 8.235], [5.609, 2.003, 6.209], [2.651, 3.24, 1.306], [0.45, 5.919, 0.088], [9.943, 9.841, 8.928], [2.791, 4.97, 10.227], [6.295, 6.494, 2.412], [5.265, 10.038, 10.123], [4.757, 3.219, 10.561], [1.173, 9.853, 10.552], [4.384, 10.504, 5.958], [3.407, 6.003, 1.55], [7.443, 7.673, 0.361], [1.758, 5.608, 5.332], [4.96, 3.851, 2.85], [9.332, 7.123, 9.063], [10.743, 1.13, 7.639], [1.046, 6.703, 8.574], [1.501, 7.996, 2.137], [8.466, 10.844, 4.62], [0.611, 3.944, 9.041], [8.367, 7.964, 2.987], [8.244, 3.071, 7.503], [9.453, 2.051, 5.362], [4.659, 9.0, 3.289], [0.26, 3.507, 0.978], [6.727, 1.582, 9.71], [3.928, 8.197, 8.979], [2.201, 0.654, 5.371], [4.808, 1.106, 8.283], [2.007, 9.14, 4.216], [9.121, 4.599, 10.175], [10.33, 9.755, 2.941], [2.308, 0.865, 7.951], [6.319, 1.753, 3.579], [3.585, 6.753, 4.0], [9.274, 2.042, 0.11], [4.691, 8.177, 0.789], [3.082, 0.986, 10.928], [10.253, 9.792, 5.962], [9.876, 4.785, 4.754], [1.333, 2.658, 3.615], [0.939, 3.25, 6.207], [10.002, 8.55, 0.494], [7.017, 8.324, 8.749], [5.708, 1.169, 1.021], [3.311, 0.744, 3.146], [7.423, 3.564, 4.859], [5.317, 6.118, 9.76], [3.097, 3.271, 8.034], [3.625, 2.577, 5.035]], "Si": [[2.497, 1.731, 4.19], [7.789, 6.968, 1.845]], "Ta": [[4.783, 0.846, 10.199], [10.489, 5.581, 9.263], [8.784, 8.672, 9.976], [9.374, 0.46, 6.427], [8.214, 1.735, 3.794], [5.504, 3.255, 4.594], [1.45, 1.858, 0.696], [4.233, 4.596, 9.065], [6.644, 2.115, 7.864], [1.844, 5.02, 1.016], [8.699, 4.444, 6.261], [9.213, 3.872, 1.01], [0.498, 9.38, 1.453], [4.574, 7.21, 2.398], [3.532, 10.111, 4.278], [2.451, 7.642, 7.913], [0.725, 4.304, 4.527], [0.763, 10.637, 8.893], [9.369, 8.943, 4.376], [1.291, 2.641, 7.94], [7.752, 1.057, 0.458], [5.481, 7.994, 10.023]], "Ti": [[4.067, 6.337, 5.807], [7.035, 7.555, 6.92], [1.556, 7.26, 4.139], [3.764, 1.131, 6.659], [5.473, 3.024, 1.29]]}}, "run_times": ["melt and quench on the learned potential PET-MAD-S 1.6 (with VASP's single points, to correct its pressure), 6 runs (98 to 102 atoms): 4,480 to 5,331 s each on 4 vCPUs (AMD EPYC, Intel Xeon).", "r²SCAN+rVV10 relaxation in VASP, 6 runs (98 to 102 atoms): 539 to 2,917 s each on 16 vCPUs (AMD EPYC, Intel Xeon).", "r²SCAN response to a field in VASP, 4 runs (98 to 102 atoms): 1,662 to 3,393 s each on 16 vCPUs (AMD EPYC, Intel Xeon).", "r²SCAN+rVV10 force constants in VASP, 4 runs (98 to 102 atoms): 557 to 1,284 s each on 16 vCPUs (AMD EPYC, Intel Xeon).", "r²SCAN+rVV10 elastic constants in VASP, 6 runs (98 to 102 atoms): 967 to 2,446 s each on 16 vCPUs (AMD EPYC, Intel Xeon).", "HSE06 levels in VASP, 4 runs (98 to 102 atoms): 180 to 473 s each on 16 vCPUs (AMD EPYC, Intel Xeon).", "r²SCAN optical spectrum in VASP, 4 runs (98 to 102 atoms): 637 to 1,146 s each on 16 vCPUs (AMD EPYC, Intel Xeon)."]}